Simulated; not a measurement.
{"material": "amorphous SiO₂/largely crystalline HfO₂ with an oxide layer of 75% Y and 25% Tl", "family": "dipole layers between amorphous silica and largely crystalline hafnia", "design": {"dopant": "Tl", "codopant": "Y", "share": 75}, "added_cations_1e14_per_cm2": {"Tl": 1.81, "Y": 5.44}, "method": "Learned potentials made this structure. NEP89 quenched the two films, and PET-MAD relaxed them, and then, with every mass set to 25 u, melted the middle of the stack at 5000 K, held it at 3200 K for 4.5 ps, cooled it to 1400 K in 9 ps and then to 100 K, and relaxed it. r²SCAN at 500 eV (PAW, Γ point, dipole correction) then relaxed it for up to 12 steps, towards 0.12 eV/Å. Atoms tagged 0 stayed where the potentials put them, and those tagged 2 moved as one body. The undoped stacks' and crystalline oxides' values were calculated beforehand in the DFT code, with the same PAW files. A threshold shift is the vacuum step of a blank, which is the same stack with a layer of HfO₂, less this stack's.", "check_against_measurements": "This method missed its check: for six elements, differences between mean shifts were 0.32 V off, where 0.25 was allowed and predicting no change gives 0.44. That supports a large change's direction, and not its size. The other quantities are unchecked. No measured shift was compared for Tl. Measured with Y alone, in other stacks: −0.14 V for 0.1 nm of its oxide, and −0.22 V for 0.7 nm (Zheng et al., IEEE Transactions on Electron Devices, 2022).", "limits": "There is no silicon channel, gate metal or fixed charge, and the layer was put at the interface by hand. The potentials have no explicit long-range electrostatics. PET-MAD's energies favour large dipoles more than r²SCAN's do, so it probably exaggerates differences between layers. The slab's free faces can set its gap. The melt's height is fixed by an assumed volume for each oxide, which the added thickness mostly repeats.", "note": "This is one small glass. Its step scatters from glass to glass by 0.6 to 1.2 V, depending on the layer, so only the mean of many is a prediction. A state's shares are as the DFT code divides it among the atoms, and another division would give other shares.", "zero_of_the_shifts": "The blank only adds HfO₂ to HfO₂, which should shift nothing, yet its vacuum step lies 0.26 ± 0.05 V from that of the stack with no layer, for an unknown cause. So the zero of these shifts is unsure by about that much, and those from the blank were mostly more negative than the measured ones.", "threshold_shift_of_all_cells_V": {"mean": -0.614, "standard_error": 0.071, "cells": 126, "mean_from_the_stack_with_no_layer": -0.345}, "r2SCAN": {"vacuum_step_hafnia_less_silica_eV": -0.253, "slab_gap_eV": 3.839, "highest_filled_state_shares": {"O": 0.76, "Si": 0.0, "Hf": 0.03, "Tl": 0.2, "Y": 0.01}, "lowest_empty_state_shares": {"O": 0.44, "Si": 0.05, "Hf": 0.02, "Tl": 0.29, "Y": 0.2}, "threshold_shift_V": -1.335, "largest_force_left_eV_per_angstrom": 0.116, "dopants": {"Tl": {"effective_coordination_number": 2.51, "oxygen_bond_angstrom": 2.617, "share_of_its_oxygens_on_Si": 0.0, "share_of_its_oxygens_on_Hf": 1.0}, "Y": {"effective_coordination_number": 5.15, "oxygen_bond_angstrom": 2.235, "share_of_its_oxygens_on_Si": 0.2, "share_of_its_oxygens_on_Hf": 0.7}}, "Si_O_Si_bridges": 47, "oxygens_on_one_Si": 3, "O_O_bonds": 0}, "structure_from_the_learned_potentials": {"cell_angstrom": [10.5, 10.5, 29.0], "elements": "O Si O O Si O O O O O O O Si Si O O Si Si O O Si O O O O O O Si Si O Si Si O Si Si Si O Si O O O Si Si O O O O O Si Si O O Si Si O O O O O O Si O O O O Si O O O O Si O O O O Hf O O Hf O O O O O O O Hf O O O O O O Hf O O O O Hf O O O Hf Hf O O Hf Hf O O O O O O O O Hf O Hf O Hf Hf O Hf O Hf O Hf O Hf Hf O Hf O O Hf O Hf Hf O O Hf O Hf O Tl O O Y O Tl O O Y O Y O Y Y O Y O", "tags": "111010100010011100000100100111111011000101011111000100100001010010110010122222112211112221212122112212111122211111121222122221212111212122211211111111111111111111", "positions_angstrom": [[2.196, 5.232, 10.212], [1.954, 8.038, 12.04], [10.102, 1.566, 11.042], [10.174, 3.996, 5.164], [5.946, 1.427, 11.777], [6.128, 1.006, 5.642], [5.716, 1.471, 10.173], [4.032, 7.667, 8.266], [0.287, 7.834, 7.48], [8.171, 8.088, 7.83], [5.35, 0.034, 12.372], [9.475, 1.37, 5.556], [5.433, 10.312, 6.536], [3.021, 4.036, 9.442], [9.836, 8.286, 9.78], [8.464, 9.696, 11.204], [9.619, 8.668, 8.23], [2.504, 10.096, 6.798], [2.319, 4.42, 5.543], [2.261, 8.677, 5.996], [0.765, 8.012, 5.936], [7.374, 7.276, 9.982], [1.303, 0.606, 6.425], [10.314, 9.224, 5.325], [6.426, 5.003, 11.683], [5.412, 8.695, 6.219], [7.575, 3.194, 5.466], [1.94, 4.948, 11.824], [4.775, 9.077, 11.87], [4.432, 3.955, 10.244], [5.941, 6.333, 12.591], [8.642, 0.76, 10.8], [9.983, 3.933, 9.741], [4.936, 7.294, 6.961], [4.707, 4.203, 11.868], [0.451, 2.96, 10.585], [6.409, 2.52, 7.768], [6.594, 1.3, 8.83], [6.242, 6.45, 7.408], [1.883, 2.787, 9.777], [8.523, 5.543, 8.388], [8.606, 8.029, 10.843], [10.264, 0.127, 6.209], [8.127, 1.145, 9.336], [4.03, 6.109, 18.098], [3.403, 8.615, 12.623], [4.443, 5.706, 12.668], [5.872, 7.906, 12.154], [9.132, 2.937, 5.873], [0.816, 5.0, 5.796], [6.099, 10.469, 8.019], [2.18, 8.101, 10.395], [6.217, 2.586, 6.143], [9.75, 4.507, 8.262], [1.703, 6.418, 12.473], [9.269, 3.171, 7.477], [0.504, 5.069, 7.394], [4.152, 6.164, 6.085], [0.719, 6.55, 5.232], [4.459, 9.26, 10.284], [3.755, 4.588, 6.316], [3.053, 3.897, 12.355], [2.544, 9.824, 8.39], [3.454, 4.271, 7.879], [0.77, 8.801, 12.785], [7.463, 6.754, 8.401], [5.342, 2.753, 12.475], [7.629, 1.426, 11.946], [3.888, 0.28, 6.396], [4.923, 3.544, 5.817], [3.272, 8.683, 9.323], [9.679, 10.195, 7.672], [1.205, 2.763, 17.99], [2.87, 2.551, 21.816], [0.144, 2.543, 22.01], [4.274, 7.793, 22.306], [2.902, 0.794, 23.767], [8.153, 0.795, 23.767], [0.064, 4.323, 18.588], [4.018, 2.542, 18.061], [0.138, 6.04, 22.015], [8.148, 4.294, 23.781], [9.297, 4.303, 20.206], [1.623, 0.649, 19.372], [4.057, 0.854, 20.134], [6.763, 4.347, 19.965], [9.521, 4.29, 22.306], [2.898, 4.292, 23.776], [0.463, 0.788, 23.825], [6.812, 6.138, 13.916], [2.861, 6.037, 21.819], [6.305, 0.749, 16.403], [8.111, 6.037, 21.82], [7.927, 6.097, 19.734], [8.12, 2.553, 21.82], [0.144, 9.538, 22.007], [9.292, 0.866, 20.094], [3.968, 7.752, 20.145], [1.611, 2.542, 23.398], [8.15, 7.791, 23.771], [1.516, 8.095, 19.141], [5.709, 7.797, 23.836], [7.682, 9.548, 16.336], [2.787, 9.547, 19.699], [9.038, 2.829, 18.06], [8.283, 9.529, 14.349], [4.274, 4.294, 22.305], [6.862, 2.546, 23.403], [5.39, 9.542, 22.014], [6.125, 8.014, 16.388], [9.28, 5.714, 14.688], [6.782, 0.778, 19.967], [1.212, 5.895, 18.011], [4.009, 4.322, 20.054], [8.34, 2.866, 14.206], [0.459, 7.791, 23.831], [5.361, 4.344, 18.441], [5.714, 0.794, 23.828], [9.526, 7.789, 22.303], [5.707, 4.294, 23.834], [8.054, 9.508, 19.756], [4.28, 0.796, 22.302], [2.898, 7.79, 23.773], [6.858, 6.043, 23.406], [5.395, 2.546, 22.013], [7.866, 2.567, 19.782], [5.387, 6.045, 22.02], [5.403, 7.838, 18.367], [2.868, 9.541, 21.818], [2.635, 6.097, 19.564], [10.427, 7.596, 17.745], [6.687, 9.574, 18.237], [1.61, 9.538, 23.398], [0.835, 7.993, 16.054], [8.12, 9.541, 21.818], [2.64, 2.533, 19.546], [0.456, 4.289, 23.832], [9.531, 0.79, 22.3], [6.86, 9.542, 23.4], [6.471, 2.565, 18.297], [9.277, 7.738, 20.138], [1.606, 6.038, 23.402], [6.542, 6.071, 18.181], [5.413, 0.782, 18.436], [1.529, 4.316, 19.981], [3.911, 3.141, 15.451], [6.744, 7.816, 19.934], [6.033, 4.24, 16.373], [7.356, 6.162, 16.062], [9.163, 5.877, 18.054], [3.046, 7.123, 15.573], [4.114, 9.556, 18.168], [8.914, 7.107, 12.117], [10.347, 0.982, 18.086], [9.312, 9.48, 18.097], [9.85, 7.788, 14.27], [9.12, 0.824, 16.078], [7.535, 2.547, 16.296], [9.152, 0.909, 13.919], [0.581, 3.93, 11.942], [8.488, 4.809, 13.025], [8.785, 7.828, 16.321]]}, "structure_after_r2SCAN": {"cell_angstrom": [10.5, 10.5, 29.0], "elements": "O Si O O Si O O O O O O O Si Si O O Si Si O O Si O O O O O O Si Si O Si Si O Si Si Si O Si O O O Si Si O O O O O Si Si O O Si Si O O O O O O Si O O O O Si O O O O Si O O O O Hf O O Hf O O O O O O O Hf O O O O O O Hf O O O O Hf O O O Hf Hf O O Hf Hf O O O O O O O O Hf O Hf O Hf Hf O Hf O Hf O Hf O Hf Hf O Hf O O Hf O Hf Hf O O Hf O Hf O Tl O O Y O Tl O O Y O Y O Y Y O Y O", "tags": "111010100010011100000100100111111011000101011111000100100001010010110010122222112211112221212122112212111122211111121222122221212111212122211211111111111111111111", "positions_angstrom": [[2.231, 5.283, 10.192], [2.045, 8.11, 11.963], [10.127, 1.632, 11.063], [10.174, 3.996, 5.164], [5.996, 1.509, 11.77], [6.128, 1.006, 5.642], [5.729, 1.506, 10.167], [4.032, 7.667, 8.266], [0.287, 7.834, 7.48], [8.171, 8.088, 7.83], [5.385, 0.114, 12.352], [9.475, 1.37, 5.556], [5.433, 10.312, 6.536], [3.056, 4.074, 9.451], [9.87, 8.328, 9.769], [8.406, 9.768, 11.086], [9.619, 8.668, 8.23], [2.504, 10.096, 6.798], [2.319, 4.42, 5.543], [2.261, 8.677, 5.996], [0.765, 8.012, 5.936], [7.412, 7.292, 9.978], [1.303, 0.606, 6.425], [10.314, 9.224, 5.325], [6.468, 5.099, 11.635], [5.412, 8.695, 6.219], [7.575, 3.194, 5.466], [1.999, 5.03, 11.81], [4.832, 9.169, 11.812], [4.482, 4.035, 10.221], [5.992, 6.437, 12.523], [8.64, 0.835, 10.783], [10.013, 3.966, 9.743], [4.936, 7.294, 6.961], [4.779, 4.295, 11.845], [0.495, 3.019, 10.591], [6.409, 2.52, 7.768], [6.594, 1.3, 8.83], [6.242, 6.45, 7.408], [1.922, 2.827, 9.787], [8.523, 5.543, 8.388], [8.619, 8.127, 10.807], [10.264, 0.127, 6.209], [8.141, 1.22, 9.311], [4.638, 6.722, 17.934], [3.482, 8.668, 12.566], [4.506, 5.8, 12.654], [5.928, 7.999, 12.046], [9.132, 2.937, 5.873], [0.816, 5.0, 5.796], [6.099, 10.469, 8.019], [2.256, 8.075, 10.339], [6.217, 2.586, 6.143], [9.75, 4.507, 8.262], [1.735, 6.512, 12.439], [9.269, 3.171, 7.477], [0.504, 5.069, 7.394], [4.152, 6.164, 6.085], [0.719, 6.55, 5.232], [4.491, 9.35, 10.23], [3.755, 4.588, 6.316], [3.118, 3.991, 12.327], [2.544, 9.824, 8.39], [3.454, 4.271, 7.879], [0.905, 9.008, 12.584], [7.463, 6.754, 8.401], [5.395, 2.842, 12.444], [7.667, 1.523, 11.923], [3.888, 0.28, 6.396], [4.923, 3.544, 5.817], [3.317, 8.712, 9.303], [9.679, 10.195, 7.672], [1.86, 3.378, 17.793], [3.531, 3.182, 21.63], [0.806, 3.173, 21.825], [4.936, 8.423, 22.12], [3.564, 1.425, 23.581], [8.815, 1.425, 23.582], [0.706, 4.927, 18.409], [4.655, 3.146, 17.922], [0.799, 6.67, 21.83], [8.809, 4.924, 23.596], [9.947, 4.896, 20.025], [2.254, 1.27, 19.172], [4.691, 1.476, 19.966], [7.415, 4.957, 19.799], [10.182, 4.92, 22.121], [3.56, 4.922, 23.591], [1.125, 1.418, 23.64], [6.923, 6.358, 13.809], [3.523, 6.668, 21.633], [6.853, 1.353, 16.255], [8.773, 6.668, 21.635], [8.555, 6.708, 19.563], [8.782, 3.184, 21.635], [0.806, 10.168, 21.822], [9.952, 1.495, 19.89], [4.605, 8.38, 19.961], [2.273, 3.173, 23.213], [8.812, 8.421, 23.586], [2.153, 8.719, 18.922], [6.371, 8.428, 23.65], [8.154, 10.106, 16.147], [3.397, 10.169, 19.525], [9.682, 3.429, 17.851], [8.746, 10.0, 14.173], [4.936, 4.924, 22.12], [7.524, 3.176, 23.218], [6.052, 10.173, 21.829], [6.571, 8.657, 16.214], [9.458, 6.091, 14.625], [7.44, 1.375, 19.808], [1.846, 6.507, 17.838], [4.641, 4.948, 19.889], [8.66, 3.228, 13.968], [1.121, 8.421, 23.645], [5.996, 4.936, 18.315], [6.375, 1.424, 23.643], [10.187, 8.419, 22.118], [6.368, 4.924, 23.649], [8.719, 10.124, 19.571], [4.941, 1.426, 22.117], [3.56, 8.421, 23.588], [7.519, 6.673, 23.221], [6.057, 3.177, 21.828], [8.535, 3.173, 19.603], [6.049, 6.676, 21.834], [5.997, 8.462, 18.255], [3.53, 10.172, 21.632], [3.257, 6.715, 19.392], [10.968, 8.179, 17.608], [7.317, 10.168, 18.082], [2.272, 10.168, 23.213], [1.259, 8.418, 15.815], [8.782, 10.171, 21.633], [3.263, 3.143, 19.384], [1.118, 4.92, 23.647], [10.192, 1.42, 22.115], [7.522, 10.173, 23.215], [7.113, 3.16, 18.157], [9.936, 8.348, 19.935], [2.268, 6.668, 23.217], [7.137, 6.695, 18.032], [6.047, 1.385, 18.309], [2.163, 4.927, 19.808], [4.463, 3.536, 15.429], [7.393, 8.437, 19.778], [6.568, 4.787, 16.257], [7.659, 6.74, 15.864], [9.801, 6.465, 17.924], [3.455, 7.421, 15.528], [4.733, 10.19, 18.015], [9.022, 7.292, 12.091], [10.984, 1.586, 17.868], [9.987, 10.083, 17.925], [10.179, 8.143, 14.2], [9.653, 1.366, 15.876], [8.12, 3.123, 16.136], [9.614, 1.371, 13.738], [0.645, 4.0, 11.934], [8.663, 5.166, 12.938], [9.204, 8.364, 16.244]]}, "run_times": ["melt and quench of 2 cells with the learned potential PET-MAD, 64 runs (162 atoms): 1,993 to 5,493 s each on 4 vCPUs (AMD EPYC, Intel Xeon).", "r²SCAN relaxation, 126 runs (162 atoms): 98 to 1,571 s each on 16 vCPUs (AMD EPYC, Intel Xeon).", "HSE06 single point, 3 runs (162 atoms): 834 to 1,563 s each on 16 vCPUs (Intel Xeon)."]}